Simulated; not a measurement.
{"formula": "MgAl2TiO6", "space_group": "R3", "property": "band gap", "method": {"name": "HSE06, without phonons or spin–orbit coupling, but for the values that name the coupling", "program": "dft"}, "notes": ["HSE06's band edges were sought on its k-mesh, at points where the ground state's bands lie at or near their edges, and where its own levels pointed to a narrower gap. So a place that symmetry doesn't fix is usually taken from those bands, and is only rough.", "Coordinates of k are in the reciprocal axes of the conventional cell."], "values": {"band_gap_eV": 5.24, "gap_type": "indirect", "valence_top_at": "near k = (0, 0, 0.44)", "conduction_bottom_at": "zone-boundary point k = (0.5, 0, 0.5)", "least_direct_gap_eV": 5.3, "least_direct_gap_at": "near k = (0, 0, 0.14)", "band_gap_with_spin_orbit_eV": 5.23}, "structure": {"cell": {"a": 4.918, "c": 13.263}, "sites": [["Mg", "3a", 0, 0, 0], ["Al", "3a", 0, 0, 0.2132], ["Al", "3a", 0, 0, 0.7088], ["Ti", "3a", 0, 0, 0.5036], ["O", "9b", 0.03, 0.3474, 0.7814], ["O", "9b", 0.0552, 0.7004, 0.2782]], "relaxed_in": "r²SCAN", "starting_structure": "a calculated one from the Alexandria database"}, "ground_state": {"method": "r²SCAN", "program": "dft", "energy_above_hull_meV_per_atom": 46, "band_gap_eV": 3.9, "magnetic_order": "none"}, "notes_on_the_results": {"notes": ["The gap with spin–orbit coupling is HSE06's, less the 0.01 eV that the coupling takes from the gap in r²SCAN on this structure."], "on_the_method": {"known_error": "In our tests on 35 oxides of early transition metals to which it gave over 4 eV, HSE06's gap was always wider than the measured one, mostly an edge of absorption, by 1.0 eV on average."}}, "run_times": {"this_property": ["HSE06 single point with band energies (10 atoms, 4×4×4 k-mesh, bands at 2 k-points): 13 s on 16 vCPUs (AMD EPYC).", "r²SCAN+SOC single point with band energies (10 atoms, 100 k-points, with a search for the band edges over many further k-points): 11 s on 16 vCPUs (AMD EPYC).", "Together these used 6.4 vCPU-minutes.", "Of these, the runs added for a study of the band edges with spin–orbit coupling (methods run: r²SCAN+SOC) used 2.9 vCPU-minutes.", "A calculation may also rest on runs that weren't added for it."]}}